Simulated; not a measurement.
{"material": "amorphous SiO₂/largely crystalline HfO₂ with an oxide layer of 50% Be and 50% In", "family": "dipole layers between amorphous silica and largely crystalline hafnia", "design": {"dopant": "Be", "codopant": "In", "share": 50}, "added_cations_1e14_per_cm2": {"Be": 3.63, "In": 3.63}, "method": "Learned potentials made this structure. NEP89 quenched the two films, and PET-MAD relaxed them, and then, with every mass set to 25 u, melted the middle of the stack at 5000 K, held it at 3200 K for 4.5 ps, cooled it to 1400 K in 9 ps and then to 100 K, and relaxed it. r²SCAN at 500 eV (PAW, Γ point, dipole correction) then relaxed it for up to 12 steps, towards 0.12 eV/Å. Atoms tagged 0 stayed where the potentials put them, and those tagged 2 moved as one body. The undoped stacks' and crystalline oxides' values were calculated beforehand in the DFT code, with the same PAW files. A threshold shift is the vacuum step of a blank, which is the same stack with a layer of HfO₂, less this stack's.", "check_against_measurements": "This method missed its check: for six elements, differences between mean shifts were 0.32 V off, where 0.25 was allowed and predicting no change gives 0.44. That supports a large change's direction, and not its size. The other quantities are unchecked. No measured shift was compared for Be. No measured shift was compared for In.", "limits": "There is no silicon channel, gate metal or fixed charge, and the layer was put at the interface by hand. The potentials have no explicit long-range electrostatics. PET-MAD's energies favour large dipoles more than r²SCAN's do, so it probably exaggerates differences between layers. The slab's free faces can set its gap. The melt's height is fixed by an assumed volume for each oxide, which the added thickness mostly repeats.", "note": "This is one small glass. Its step scatters from glass to glass by 0.6 to 1.2 V, depending on the layer, so only the mean of many is a prediction. A state's shares are as the DFT code divides it among the atoms, and another division would give other shares.", "zero_of_the_shifts": "The blank only adds HfO₂ to HfO₂, which should shift nothing, yet its vacuum step lies 0.26 ± 0.05 V from that of the stack with no layer, for an unknown cause. So the zero of these shifts is unsure by about that much, and those from the blank were mostly more negative than the measured ones. This layer's mean shift is negative from the blank and positive from the stack with no layer, so the calculation doesn't show which way it moves a threshold.", "threshold_shift_of_all_cells_V": {"mean": -0.078, "standard_error": 0.077, "cells": 125, "mean_from_the_stack_with_no_layer": 0.182}, "r2SCAN": {"vacuum_step_hafnia_less_silica_eV": -1.68, "slab_gap_eV": 3.263, "highest_filled_state_shares": {"O": 0.94, "Si": 0.03, "Hf": 0.02, "Be": 0.0, "In": 0.01}, "lowest_empty_state_shares": {"O": 0.53, "Si": 0.03, "Hf": 0.08, "Be": 0.01, "In": 0.35}, "threshold_shift_V": 0.764, "largest_force_left_eV_per_angstrom": 0.105, "dopants": {"Be": {"effective_coordination_number": 3.32, "oxygen_bond_angstrom": 1.583, "share_of_its_oxygens_on_Si": 0.64, "share_of_its_oxygens_on_Hf": 0.43}, "In": {"effective_coordination_number": 4.98, "oxygen_bond_angstrom": 2.165, "share_of_its_oxygens_on_Si": 0.47, "share_of_its_oxygens_on_Hf": 0.58}}, "Si_O_Si_bridges": 40, "oxygens_on_one_Si": 16, "O_O_bonds": 0}, "structure_from_the_learned_potentials": {"cell_angstrom": [10.5, 10.5, 29.0], "elements": "O O O O O O O O O O Si O O Si O Si O Si Si Si O O Si O Si Si O O O O O O O O O Si Si Si Si O O O O Si Si Si Si O O O O O O Si O Si Si Si O Si Si O O O Si O O O O O O O O O Hf O O Hf O O O O Hf Hf O Hf Hf O O O O O O O Hf Hf Hf O O O Hf O O O O Hf O O O O O Hf Hf O O O O Hf O O O Hf Hf O O Hf Hf O O O Hf O Hf O O Hf Hf O Hf O Hf O O O Be O O O O O In In O O In Be O O In O Be Be", "tags": "111111010110011001101100110001111110100000001100101011010100010101000000212212122222111121121111122112211112221212222211212122112222211111212211111111111111111111", "positions_angstrom": [[3.862, 6.004, 13.661], [0.503, 9.736, 15.635], [9.311, 9.958, 11.056], [0.361, 1.704, 11.504], [9.647, 3.555, 10.078], [0.26, 5.765, 13.727], [4.453, 9.65, 7.029], [8.401, 9.076, 15.467], [8.537, 1.467, 6.58], [9.723, 5.948, 11.335], [3.505, 5.763, 12.125], [7.376, 3.233, 5.267], [0.946, 4.693, 7.269], [4.346, 2.923, 12.526], [6.005, 0.436, 10.965], [6.876, 3.673, 9.19], [5.668, 2.308, 6.792], [5.797, 9.512, 13.657], [0.584, 2.986, 10.561], [7.638, 4.477, 6.308], [7.467, 4.772, 10.233], [7.019, 2.135, 9.709], [7.037, 1.801, 6.052], [3.736, 7.984, 9.088], [9.538, 10.231, 15.308], [10.441, 10.236, 9.875], [4.227, 7.091, 6.681], [0.634, 2.072, 6.86], [2.06, 8.692, 7.162], [9.845, 5.624, 16.261], [0.877, 4.032, 11.843], [4.497, 6.444, 11.061], [7.204, 9.625, 12.675], [8.157, 1.615, 12.22], [8.947, 3.978, 14.514], [10.15, 5.696, 7.293], [9.462, 5.566, 14.69], [1.544, 3.213, 7.598], [5.978, 0.838, 9.439], [6.539, 0.26, 5.675], [0.088, 8.867, 8.994], [5.784, 6.479, 8.658], [7.687, 3.846, 7.806], [4.573, 2.698, 7.918], [7.492, 7.741, 15.209], [5.055, 7.319, 9.838], [0.469, 8.68, 7.412], [9.09, 5.178, 6.167], [6.096, 8.4, 10.325], [5.279, 3.87, 8.833], [6.117, 8.174, 14.468], [10.352, 9.984, 6.637], [5.842, 2.926, 12.02], [8.547, 0.047, 12.344], [9.738, 0.863, 8.767], [0.599, 5.615, 12.152], [5.798, 6.813, 7.05], [9.064, 5.061, 10.14], [4.536, 1.378, 8.874], [9.944, 0.983, 7.167], [3.575, 8.362, 7.499], [8.349, 6.68, 14.311], [6.461, 5.6, 6.221], [3.53, 4.162, 11.872], [6.073, 9.755, 6.892], [4.874, 0.224, 17.834], [9.519, 5.755, 8.786], [6.605, 8.215, 6.74], [3.15, 3.108, 7.257], [6.627, 10.364, 8.308], [1.504, 2.949, 9.186], [10.481, 7.232, 6.895], [4.628, 1.323, 21.916], [1.977, 6.359, 11.787], [1.126, 8.044, 23.305], [1.123, 9.298, 21.722], [0.58, 0.654, 18.028], [6.374, 5.459, 22.205], [5.503, 0.293, 14.53], [1.128, 6.572, 21.917], [6.374, 4.085, 23.675], [8.122, 9.3, 21.722], [9.875, 5.461, 22.205], [4.627, 2.792, 23.307], [2.789, 0.536, 15.837], [1.256, 4.174, 19.48], [1.526, 1.972, 16.638], [9.778, 4.879, 19.989], [8.125, 6.575, 21.915], [6.194, 2.596, 19.564], [4.33, 3.024, 14.196], [1.129, 4.047, 21.725], [5.011, 7.645, 18.849], [2.802, 2.881, 19.312], [3.132, 6.623, 18.274], [1.101, 9.791, 19.392], [2.855, 10.306, 11.884], [2.877, 1.645, 23.733], [2.875, 4.086, 23.683], [3.23, 3.069, 16.5], [6.662, 1.116, 18.24], [9.871, 1.646, 23.732], [2.877, 6.896, 23.733], [6.42, 5.138, 20.09], [6.41, 10.23, 19.972], [6.411, 6.286, 18.261], [8.212, 10.29, 18.034], [6.375, 9.336, 23.68], [8.126, 1.328, 21.907], [4.626, 6.575, 21.914], [2.879, 0.1, 20.123], [9.873, 0.21, 22.206], [4.499, 3.813, 19.625], [6.374, 6.894, 23.732], [9.875, 6.896, 23.731], [4.632, 9.299, 21.72], [4.623, 4.047, 21.724], [2.875, 0.21, 22.205], [3.112, 6.392, 16.396], [8.604, 2.235, 18.424], [1.124, 1.323, 21.922], [4.438, 9.536, 19.39], [4.627, 8.044, 23.305], [9.828, 0.024, 20.195], [2.876, 9.337, 23.674], [8.125, 2.794, 23.301], [4.571, 1.587, 15.731], [4.72, 9.316, 12.44], [8.126, 4.052, 21.719], [6.38, 1.643, 23.73], [8.125, 8.044, 23.306], [9.874, 4.088, 23.676], [6.378, 0.207, 22.204], [3.017, 5.332, 20.085], [1.485, 10.299, 10.422], [7.977, 3.774, 19.659], [8.396, 9.16, 19.641], [2.632, 8.556, 18.674], [1.125, 2.796, 23.309], [3.495, 1.599, 12.115], [2.876, 5.458, 22.21], [9.87, 9.337, 23.677], [10.239, 8.333, 18.974], [0.468, 3.373, 17.762], [9.431, 0.878, 17.803], [6.221, 2.194, 16.648], [7.94, 7.285, 19.128], [0.751, 2.528, 14.958], [9.482, 0.174, 13.696], [2.028, 9.914, 13.49], [10.05, 2.426, 13.311], [3.529, 4.795, 15.256], [7.012, 7.024, 16.548], [4.728, 5.068, 18.076], [9.126, 3.431, 16.601], [6.797, 1.916, 11.506], [1.24, 5.896, 18.458], [7.942, 4.782, 17.921], [9.737, 6.439, 18.212], [9.252, 1.123, 16.162], [1.838, 10.094, 14.979], [6.001, 9.426, 11.374]]}, "structure_after_r2SCAN": {"cell_angstrom": [10.5, 10.5, 29.0], "elements": "O O O O O O O O O O Si O O Si O Si O Si Si Si O O Si O Si Si O O O O O O O O O Si Si Si Si O O O O Si Si Si Si O O O O O O Si O Si Si Si O Si Si O O O Si O O O O O O O O O Hf O O Hf O O O O Hf Hf O Hf Hf O O O O O O O Hf Hf Hf O O O Hf O O O O Hf O O O O O Hf Hf O O O O Hf O O O Hf Hf O O Hf Hf O O O Hf O Hf O O Hf Hf O Hf O Hf O O O Be O O O O O In In O O In Be O O In O Be Be", "tags": "111111010110011001101100110001111110100000001100101011010100010101000000212212122222111121121111122112211112221212222211212122112222211111212211111111111111111111", "positions_angstrom": [[3.872, 5.823, 13.657], [0.455, 9.506, 15.555], [9.271, 9.877, 11.009], [0.254, 1.611, 11.383], [9.625, 3.542, 10.028], [0.247, 5.602, 13.752], [4.453, 9.65, 7.029], [8.346, 8.877, 15.397], [8.537, 1.467, 6.58], [9.737, 5.876, 11.355], [3.505, 5.639, 12.115], [7.376, 3.233, 5.267], [0.946, 4.693, 7.269], [4.306, 2.794, 12.512], [5.988, 0.383, 10.949], [6.876, 3.673, 9.19], [5.668, 2.308, 6.792], [5.766, 9.337, 13.611], [0.538, 2.932, 10.516], [7.638, 4.477, 6.308], [7.462, 4.766, 10.24], [7.009, 2.131, 9.722], [7.037, 1.801, 6.052], [3.736, 7.984, 9.088], [9.495, 10.02, 15.235], [10.43, 10.235, 9.877], [4.227, 7.091, 6.681], [0.634, 2.072, 6.86], [2.06, 8.692, 7.162], [9.751, 5.374, 16.238], [0.842, 3.912, 11.845], [4.462, 6.358, 11.036], [7.163, 9.503, 12.634], [8.108, 1.49, 12.234], [8.907, 3.789, 14.439], [10.15, 5.696, 7.293], [9.416, 5.366, 14.66], [1.544, 3.213, 7.598], [5.978, 0.838, 9.439], [6.539, 0.26, 5.675], [0.088, 8.867, 8.994], [5.784, 6.479, 8.658], [7.687, 3.846, 7.806], [4.573, 2.698, 7.918], [7.439, 7.54, 15.154], [5.032, 7.276, 9.842], [0.469, 8.68, 7.412], [9.09, 5.178, 6.167], [6.099, 8.332, 10.32], [5.279, 3.87, 8.833], [6.08, 7.982, 14.39], [10.352, 9.984, 6.637], [5.811, 2.836, 12.038], [8.503, -0.083, 12.308], [9.738, 0.863, 8.767], [0.594, 5.496, 12.176], [5.798, 6.813, 7.05], [9.06, 5.05, 10.13], [4.536, 1.378, 8.874], [9.944, 0.983, 7.167], [3.575, 8.362, 7.499], [8.305, 6.478, 14.273], [6.461, 5.6, 6.221], [3.502, 4.036, 11.843], [6.073, 9.755, 6.892], [4.779, -0.052, 17.775], [9.519, 5.755, 8.786], [6.605, 8.215, 6.74], [3.15, 3.108, 7.257], [6.627, 10.364, 8.308], [1.504, 2.949, 9.186], [10.481, 7.232, 6.895], [4.525, 0.985, 21.85], [1.972, 6.234, 11.814], [1.023, 7.706, 23.24], [1.02, 8.96, 21.657], [0.478, 0.374, 17.98], [6.271, 5.121, 22.14], [5.453, 0.101, 14.503], [1.025, 6.234, 21.852], [6.271, 3.746, 23.61], [8.019, 8.962, 21.657], [9.772, 5.123, 22.14], [4.524, 2.454, 23.242], [2.726, 0.273, 15.8], [1.159, 3.868, 19.414], [1.408, 1.688, 16.552], [9.674, 4.574, 19.929], [8.022, 6.237, 21.85], [6.089, 2.298, 19.516], [4.268, 2.855, 14.183], [1.025, 3.708, 21.66], [4.911, 7.358, 18.77], [2.715, 2.593, 19.238], [3.03, 6.345, 18.215], [0.998, 9.495, 19.324], [2.853, 10.165, 11.84], [2.774, 1.306, 23.668], [2.772, 3.747, 23.618], [3.1, 2.804, 16.444], [6.566, 0.831, 18.183], [9.768, 1.308, 23.667], [2.774, 6.558, 23.668], [6.306, 4.842, 20.011], [6.316, 9.924, 19.907], [6.315, 6.012, 18.171], [8.123, 10.016, 17.961], [6.272, 8.998, 23.615], [8.023, 0.99, 21.841], [4.522, 6.236, 21.848], [2.774, -0.208, 20.06], [9.77, -0.128, 22.141], [4.403, 3.533, 19.544], [6.271, 6.555, 23.667], [9.772, 6.558, 23.666], [4.528, 8.961, 21.655], [4.519, 3.709, 21.659], [2.772, -0.128, 22.14], [2.966, 6.165, 16.336], [8.507, 1.947, 18.392], [1.021, 0.984, 21.857], [4.336, 9.242, 19.315], [4.524, 7.706, 23.24], [9.721, -0.288, 20.132], [2.773, 8.999, 23.609], [8.022, 2.456, 23.236], [4.476, 1.366, 15.696], [4.706, 9.19, 12.38], [8.022, 3.714, 21.654], [6.277, 1.305, 23.664], [8.021, 7.706, 23.241], [9.771, 3.749, 23.611], [6.275, -0.131, 22.139], [2.932, 5.027, 20.02], [1.486, 10.254, 10.408], [7.855, 3.482, 19.596], [8.278, 8.873, 19.57], [2.533, 8.27, 18.611], [1.022, 2.457, 23.244], [3.476, 1.46, 12.108], [2.773, 5.119, 22.144], [9.767, 8.999, 23.612], [10.126, 8.044, 18.901], [0.364, 3.096, 17.687], [9.341, 0.613, 17.756], [6.13, 1.954, 16.623], [7.828, 6.989, 19.089], [0.694, 2.292, 14.864], [9.451, -0.008, 13.643], [2.023, 9.714, 13.426], [9.988, 2.293, 13.225], [3.418, 4.573, 15.215], [6.935, 6.832, 16.493], [4.632, 4.79, 17.978], [9.029, 3.18, 16.539], [6.768, 1.837, 11.519], [1.147, 5.603, 18.428], [7.831, 4.495, 17.85], [9.64, 6.141, 18.194], [9.214, 0.897, 16.122], [1.801, 9.846, 14.915], [5.984, 9.37, 11.342]]}, "run_times": ["melt and quench of 2 cells with the learned potential PET-MAD, 64 runs (162 atoms): 2,107 to 5,176 s each on 4 vCPUs (AMD EPYC, Intel Xeon).", "r²SCAN relaxation, 128 runs (162 atoms): 114 to 849 s each on 16 vCPUs (AMD EPYC, Intel Xeon).", "HSE06 single point, 4 runs (162 atoms): 663 to 802 s each on 16 vCPUs (Intel Xeon)."]}